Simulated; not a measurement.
{"formula": "TlSrNbS4", "space_group": "P2_1/m", "property": "refractive index and optical absorption", "method": {"name": "r²SCAN+rVV10 by independent particles, moved to HSE06's gap, without excitons, local fields, phonons or spin–orbit coupling", "program": "dft", "known_error": "In our tests on 54 crystals with direct gaps over 1.2 eV, it missed the refractive index measured below the gap by 3% on average, while Abbe numbers were about a quarter too high, and absorption near the edge was often only half the measured."}, "notes": ["If p, d or f levels of Tl form a band edge, spin–orbit coupling mixes them, which can brighten a weak or forbidden transition, though not one that parity forbids.", "The onsets share the error of HSE06's gap. In our tests on 150 semiconductors to which it gave 1 to 4 eV, HSE06 missed the measured gap by 0.3 eV on average, and was up to about 1 eV too narrow in ionic ones.", "The remaining notes are on the crystal's structure and ground state.", "The gap in r²SCAN+rVV10 is typically 20 to 30% too narrow, by our tests."], "values": {"refractive_index_at_long_wavelengths": 2.41, "electronic_permittivity": 5.82, "refractive_index_at_589_nm": 2.59, "refractive_index_at_589_nm_by_polarisation": {"along b": 2.58, "along c": 2.58, "perpendicular to the bc plane": 2.6}, "birefringence_at_long_wavelengths": 0.033, "birefringence_at_589_nm": 0.023, "abbe_number": 10, "onset_of_direct_absorption_at_1_per_μm_eV": 3.37, "onset_above_band_gap_eV": 0.41, "onset_of_direct_absorption_at_10_per_μm_eV": 3.42, "direct_absorption_at_589_nm_per_μm": 0, "efficiency_of_an_ideal_solar_cell_0.5_μm_thick_by_direct_absorption_percent": 1.7}, "structure": {"cell": {"a": 7.018, "b": 6.798, "c": 8.608, "beta": 107.69}, "sites": [["Tl", "2e", 0.2279, 0.25, 0.4348], ["Sr", "2e", 0.2653, 0.25, 0.9425], ["Nb", "2e", 0.7138, 0.25, 0.8084], ["S", "2e", 0.9059, 0.25, 0.0735], ["S", "2e", 0.9083, 0.25, 0.6402], ["S", "4f", 0.4997, 0.01, 0.2365]], "relaxed_in": "r²SCAN+rVV10", "starting_structure": "a calculated one from the Alexandria database"}, "ground_state": {"method": "r²SCAN+rVV10", "program": "dft", "energy_above_hull_meV_per_atom": 27, "magnetic_order": "none"}, "notes_on_the_results": {"notes": ["Every transition is moved up by 0.59 eV, which makes the least direct gap 2.97 eV, as in HSE06. That is also its band gap.", "The transition across r²SCAN+rVV10's least direct gap, at Γ, is forbidden or nearly so: its Kane energy 2|p|²/m is under 0.01 eV. The first transition at that point whose mean Kane energy is 1 eV or more lies 0.48 eV higher.", "Direct absorption that is under 1 per μm, but can still matter in a thick piece, begins at the least direct gap of 2.97 eV.", "The polarisations' onsets lie close together: their spread, from where one reaches 1 per μm to where all do, is 0.07 eV.", "Up to 10 eV, the mean ε₂, smoothed by 0.1 eV, has peaks of 7.5 at 4.2 eV, 8.1 at 4.9 eV and 8.9 at 5.9 eV.", "Sunlight (AM1.5G) offers 2.1 mA/cm² above the band gap of 2.97 eV, of which a film 500 nm thick on a mirror, with no reflection at its front, absorbs 0.7. With only the radiative loss of a perfect absorber with that gap, a film's efficiency would be 1.7%."]}, "run_times": {"this_property": ["HSE06 single point with band energies (14 atoms, 24 k-points, bands at 6 k-points): 10 s on 16 vCPUs (AMD EPYC).", "r²SCAN+rVV10 single point with independent-particle optics (14 atoms, 48 k-points, 150 bands, k·p interpolation between the k-points): 2.0 min on 4 vCPUs (Intel Xeon).", "r²SCAN+rVV10 single point with independent-particle optics (14 atoms, 48 k-points, 1 k-point for the optics, 46 empty bands): 64 s on 4 vCPUs (Intel Xeon).", "Together these used 15 vCPU-minutes."]}}